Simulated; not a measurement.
{"formula": "Ag2HfCl6", "space_group": "P-31m", "property": "spin–orbit splittings at the band edges", "method": {"name": "r²SCAN with spin–orbit coupling", "program": "dft", "known_error": "In our tests on 11 semiconductors with no atom heavier than tellurium, r²SCAN's split-off energies were typically 5% under the measured ones (in Carrier and Wei, arXiv:cond-mat/0403409), while its gaps are usually too narrow, and its spin splittings have had only one test against measurement (Sakano et al., arXiv:1205.3005)."}, "notes": ["The bands, and so the gap, were made self-consistent with spin–orbit coupling, with no atom moved.", "The crystal has an inversion, which with time reversal keeps every level twofold, so no band's spins are split.", "Coordinates of k are in the reciprocal axes of the conventional cell.", "The remaining notes are on the crystal's structure and ground state.", "r²SCAN+rVV10 puts Cu's and Ag's filled d levels too high, so such a compound's gap is typically 1 to 2 eV too narrow, and can close."], "values": {"r²SCAN_gap_without_the_coupling_eV": 2.93, "r²SCAN_gap_with_the_coupling_eV": 2.88, "valence_top_at": "near k = (0.25, −0.13, 0.37)", "conduction_bottom_at": "Γ", "valence_spin_splitting_meV": 0, "valence_spin_splitting_coefficient_α_eV_Å": 0, "conduction_spin_splitting_meV": 0, "conduction_spin_splitting_coefficient_α_eV_Å": 0}, "structure": {"cell": {"a": 6.648, "c": 5.89}, "sites": [["Ag", "2c", "1/3", "2/3", 0], ["Hf", "1a", 0, 0, 0], ["Cl", "6k", 0.3005, 0, 0.2457]], "relaxed_in": "r²SCAN+rVV10", "starting_structure": "a calculated one, made by putting other elements into a structure from the Materials Project or the Crystallography Open Database and relaxing it with the learned potential PET-OMat"}, "ground_state": {"method": "r²SCAN+rVV10", "program": "dft", "energy_above_hull_meV_per_atom": 19, "magnetic_order": "none"}, "notes_on_the_results": {"notes": ["Without the coupling, neither edge is a threefold level that lies clear of the other bands, so no split-off energy is given.", "The remaining notes are on the crystal's structure and ground state.", "The crystal lies 19 meV per atom above another structure of this formula, one from Alexandria in space group P2_1/c."]}, "run_times": {"this_property": ["r²SCAN single point, 2 runs (9 atoms): 9 s (4×4×4 k-mesh) and 29 s (252 k-points) on 4 vCPUs (Intel Xeon).", "r²SCAN single point with band energies, 4 runs (9 atoms, 4×4×4 k-mesh): from 12 s (bands at 21 k-points) to 44 s (bands at 63 k-points) on 4 vCPUs (Intel Xeon), summing to 1.9 min.", "r²SCAN+SOC single point with band energies (9 atoms, 4×4×4 k-mesh, with a search for the band edges over many further k-points): 9 s on 16 vCPUs (Intel Xeon).", "Together these used 13 vCPU-minutes."]}}